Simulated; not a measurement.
{"formula": "MgBi2", "space_group": "C2/m", "property": "electron–phonon coupling and superconductivity", "method": {"name": "An attempt at harmonic phonons and their coupling to the electrons by linear response in PBEsol, with spin–orbit coupling", "program": "dft", "known_error": "In our tests on 11 heavy superconductors it gave 0.4 to 3.4 times the measured transition temperatures, and typically 0.8 times."}, "notes": ["The second relaxation and the linear response have no dispersion forces.", "The second relaxation has no spin–orbit coupling.", "It's in PBEsol since we don't run r²SCAN's linear response with spin–orbit coupling."], "caution": "The crystal's structure or ground state is in some doubt; see the notes after the results.", "structure": {"cell": {"a": 11.635, "b": 3.388, "c": 9.862, "beta": 117.92}, "sites": [["Mg", "4i", 0.2116, 0, 0.1293], ["Bi", "4i", 0.1503, 0, 0.5685], ["Bi", "4i", 0.4819, 0, 0.154]], "relaxed_in": "r²SCAN+rVV10", "starting_structure": "a calculated one from the Materials Project"}, "values": {"electron_phonon_coupling_lambda": null, "superconducting_temperature_K": null}, "ground_state": {"method": "r²SCAN+rVV10", "program": "dft", "energy_above_hull_meV_per_atom": 125, "magnetic_order": "none"}, "notes_on_the_results": {"notes": ["No value is given. In PBEsol it has an imaginary harmonic phonon, of 2.4i meV at q = (1, 0, 0) in the reciprocal axes of the cell that is given. The crystal may distort, or be held by its atoms' own motion, or the functional may be wrong. A mode this small can also come from too few k-points. In that phonon, Bi has 91% of the atoms' mean square displacement. That displacement is 100% along b. Of the mean square motion between Bi and its nearest neighbours (Bi and Mg), 25% is along the bonds and the rest across them. For the linear response, the crystal was first relaxed again in PBEsol, where its volume is 2.3% smaller and its cell's proportions change by 3%.", "The remaining notes are on the crystal's structure and ground state.", "Another structure of this formula, one from the Materials Project in space group C2/m too but with its atoms arranged differently, lies 14 meV per atom below the crystal."]}, "run_times": {"this_property": ["PBEsol single point, 2 runs (6 atoms): 4 s (54 k-points) and 13 s (525 k-points) on 4 vCPUs.", "PBEsol relaxation (6 atoms, 225 k-points, 7 steps): 16 s on 4 vCPUs (Intel Xeon).", "PBEsol relaxation (6 atoms, 525 k-points, 5 steps): 11 s on 16 vCPUs (Intel Xeon).", "PBEsol+SOC DFPT electron–phonon coupling with its ground state, Boltzmann resistivity and Eliashberg equations, completed despite an imaginary phonon (6 atoms, 324 k-points, 12-point q-mesh, 6,144-point fine k- and q-mesh): 89 min on 60 vCPUs (AMD EPYC).", "Together these used 89 vCPU-hours."]}}